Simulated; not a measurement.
{"formula": "Al3O3N", "space_group": "R-3m", "property": "relaxed structure and formation energy", "method": {"name": "r²SCAN", "program": "dft", "known_error": "On oxides and halides in our tests, it missed measured formation enthalpies by 0.07 eV per atom and volumes by 1% on average. Its competing phases and elements may have used one too. Put on one zero, their energies agreed within 0.13 meV per atom in nine of ten, but about one magnetic run in fifty ended in another state."}, "notes": ["A learned potential took the relaxation's first steps, and DFT finished it. No distortion of lower symmetry was looked for, except any that an order of spins or orbitals brings, so the crystal may be unstable against one.", "The hull is built from a list of measured and predicted phases of these elements, in the same method. Most of those were relaxed by a learned potential and then loosely by DFT, which in a few left the potential's cell as it was.", "A label such as Al1 counts that element's sites, in the structure's order.", "The formation energy is relative to fcc Al, O₂ molecules and N₂ molecules.", "The relaxed crystal is itself among the listed phases, one from the Materials Project.", "The gap in r²SCAN is typically 20 to 30% too narrow, by our tests."], "caution": "Some of these results are doubtful; see the notes after them.", "values": {"formation_energy_eV_per_atom": -2.772, "energy_above_hull_meV_per_atom": 57, "cohesive_energy_eV_per_atom": 6.21, "band_gap_eV": 4.99, "gap_is_direct": true, "least_direct_gap_eV": 4.99, "density_g_per_cm3": 3.74, "volume_Å3_per_atom": 9.08, "magnetic_order": "none", "dimensions_of_bonding": 3, "is_polar": false, "nearest_neighbours_Å": {"Al–N": 1.81, "Al–O": 1.84}, "neighbours": {"Al1": "6 O at 1.92 Å [AlO₆ octahedron]", "Al2": "1 N at 1.81 Å and 3 O at 1.84 Å [AlNO₃ tetrahedron]", "Al3": "2 N at 1.90 Å and 4 O at 1.97 Å [AlN₂O₄ octahedron, angles 85 to 95°]", "O": "4 Al (1 at 1.84, 1 at 1.92 and 2 at 1.97 Å)", "N": "4 Al (1 at 1.81 and 3 at 1.90 Å)"}, "shortest_distances_of_other_pairs_Å": {"Al–Al": 2.81}, "lowest_mixture_of_other_formulas": [{"formula": "Al2O3", "space_group": "R-3c", "share_of_atoms": 0.714, "formation_energy_eV_per_atom": -3.308, "structure_is_from": "the Materials Project"}, {"formula": "AlN", "space_group": "P6_3mc", "share_of_atoms": 0.286, "formation_energy_eV_per_atom": -1.631, "structure_is_from": "the Materials Project"}], "energy_above_that_mixture_meV_per_atom": 57}, "measured": ["Measured on Al3NO3 (cubic, Fd-3m): density 3.78 g/cm³ (calculated from lattice parameter)."], "structure": {"cell": {"a": 5.617, "c": 13.954}, "sites": [["Al", "3a", 0, 0, 0], ["Al", "6c", 0, 0, 0.3675], ["Al", "9d", 0.5, 0, 0.5], ["O", "18h", 0.1579, 0.8421, 0.0826], ["N", "6c", 0, 0, 0.2376]], "relaxed_in": "r²SCAN", "before_relaxation": {"source": "a calculated one from the Materials Project", "space_group": "R-3m", "cell": {"a": 5.662, "c": 14.092}, "sites": [["Al", "3a", 0, 0, 0], ["Al", "6c", 0, 0, 0.3667], ["Al", "9d", 0.5, 0, 0.5], ["O", "18h", 0.1582, 0.8418, 0.0823], ["N", "6c", 0, 0, 0.2369]]}}, "notes_on_the_results": {"notes": ["Through its 6 O, Al1 shares edges with 6 Al, and corners with 6 Al (Al–O–Al 122°). Through its 3 O and 1 N, Al2 shares corners with 12 Al (Al–N/O–Al 121 to 124°). Through its 4 O and 2 N, Al3 shares edges with 6 Al, and corners with 6 Al (Al–N/O–Al 121 to 124°).", "Another structure of this formula, one from the Materials Project in space group Pnma, lies 4 meV per atom below the crystal, which counts as a tie, and has nearly the same volume.", "No moments survive from a start with parallel spins.", "The band gap is direct, at Γ."]}, "run_times": {"relaxation_and_ground_state": ["The learned potential PET-MAD, first guess at the structure, which DFT may not use (14 atoms): 11 s on 4 vCPUs (Intel Xeon).", "r²SCAN single point, 2 runs (14 atoms): 7 s (4×4×4 k-mesh, spin-polarised) and 8 s (7×7×7 k-mesh) on 4 vCPUs (AMD EPYC).", "r²SCAN relaxation (14 atoms, 4×4×4 k-mesh, 5 steps): 7 s on 4 vCPUs (AMD EPYC).", "r²SCAN single point with band energies, 2 runs (14 atoms, 4×4×4 k-mesh): 5 s (bands at 3 k-points) and 8 s (bands at 60 k-points) on 4 vCPUs (AMD EPYC).", "Together these used 3.1 vCPU-minutes."]}}